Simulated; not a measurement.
{"formula": "ScCoGe", "space_group": "Pnma", "property": "altermagnetism and spin splitting", "method": {"name": "r²SCAN", "program": "dft", "known_error": "Its classing of a given order agreed with a second analysis for all 137 antiferromagnets in our tests, so it is as sure as the calculated order and structure."}, "notes": ["In the calculated order, spins are opposed in half of the Co–Co pairs at 2.97 Å and in all at 4.07 Å. The real crystal's pattern can be another.", "The remaining notes are on the crystal's structure and ground state.", "r²SCAN can give a metal moments that are too large, or that the real one lacks, and can choose the wrong order."], "caution": "The crystal's structure or ground state is in some doubt; see the notes after the results.", "values": {"is_altermagnet": false, "largest_spin_moment_within_a_sphere_μB": 0.98, "best_other_order_less_best_altermagnet_meV_per_magnetic_atom": -18}, "structure": {"cell": {"a": 6.534, "b": 4.069, "c": 6.953}, "sites": [["Sc", "4c", 0.0095, 0.25, 0.2036], ["Co", "4c", 0.3468, 0.25, 0.94], ["Ge", "4c", 0.2134, 0.25, 0.608]], "relaxed_in": "r²SCAN", "starting_structure": "a calculated one from the Materials Project"}, "ground_state": {"method": "r²SCAN", "program": "dft", "energy_above_hull_meV_per_atom": 0, "magnetic_order": "antiferromagnetic"}, "notes_on_the_results": {"notes": ["It isn't an altermagnet, since a translation takes one spin's atoms to the other's, which makes the two spins' bands the same at every k-point. Of the orders that were searched, the best altermagnet lies 18 meV per Co higher. That compares the best order of each sort on the structure and k-points of the search's rougher runs, and so leaves out what each gains by relaxing.", "The remaining notes are on the crystal's structure and ground state.", "Learned potentials relaxed some other structures of this formula and put them higher, and DFT didn't calculate them, so one may still be lower.", "In its magnetic order, a distortion strains the crystal by up to 0.3% and shifts atoms by up to 0.01 Å, which is averaged out in the structure that is given."]}}